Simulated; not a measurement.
{"formula": "La3SnN2", "space_group": "Pmmn", "property": "Bader charges", "method": {"name": "r²SCAN+rVV10, with Bader's analysis of the density", "program": "our DFT code", "known_error": "In our tests on over 100 crystals, our DFT code's and VASP's mean charges of an element differed by 0.01 e in the median, and by about 0.3 e at most, in perchlorates, where our DFT code's match a calculation with all the electrons."}, "notes": ["A Bader charge is not an oxidation state: in a salt it's usually smaller, and in an alloy it also counts how the atoms share the space.", "Our own script averages the atoms' charges, and gives any maximum of the density on a bond between two like atoms of a non-metal or metalloid to those atoms.", "Electrons between the atoms, as in an electride, count as an atom's unless the density has a maximum there.", "The values leave out spin–orbit coupling."], "values": {"mean_charges_e": {"La": 1.66, "Sn": -1.53, "N": -1.72}, "mean_basin_volumes_Å3": {"La": 23.0, "Sn": 46.0, "N": 17.1}}, "structure": {"origin_choice": 2, "cell": {"a": 4.149, "b": 12.764, "c": 5.634}, "sites": [["La", "2a", 0.25, 0.25, 0.2093], ["La", "4e", 0.25, 0.0242, 0.753], ["Sn", "2b", 0.25, 0.75, 0.3239], ["N", "4e", 0.25, 0.0624, 0.1623]], "relaxed_in": "r²SCAN+rVV10", "starting_structure": "a calculated one from the Alexandria database"}, "ground_state": {"method": "r²SCAN+rVV10", "program": "our DFT code", "energy_above_hull_meV_per_atom": 48, "magnetic_order": "none"}, "run_times": {"this_property": ["Our DFT code, r²SCAN+rVV10 single point with Bader charges (12 atoms, 294 k-points): 16 s on 16 vCPUs (AMD EPYC)."]}}